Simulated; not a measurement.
{"property": "XPS core-level shifts at a defect", "host": "4H-SiC", "formula": "SiC", "space_group": "P6_3mc", "defect": "an interstitial Mo", "symbol": "Mo_i(0)", "charge": 0, "series": ["Core-level shifts of the host's atoms around an interstitial guest in 4H-SiC"], "method": "Every value is calculated by DFT, and not measured, in the plane-wave PAW program VASP 6.6.1. The cell has 160 sites, on a lattice from r²SCAN in our DFT code, with one mean-value k-point, a cutoff of 410 eV and the PAW files C, Mo_sv and Si_GW. The start is the lowest state of this charge in an earlier search of many sites, shapes and spins, in r²SCAN and HSE06. Its relaxation is in the meta-GGA r²SCAN, as a closed shell. That state's bonds, charges and core levels are used to choose at most three atoms, within 5.5 Å of the defect. On that structure, r²SCAN, the screened hybrid HSE06 and the GGA PBEsol give each one's binding energy as the difference of two total energies (ΔSCF), without and with a whole core hole. Its electron leaves the cell, the valence electrons relax, and the atoms and the other core electrons are held. The hole has no spin, and there is no spin–orbit coupling. Such an energy holds a constant of the PAW file, so only its shift is given, from a reference in the same supercell. Our own code aligns each cell with the perfect one by its far atoms' core levels, and takes out the potential of a charged defect's images, as Kumagai and Oba's point charges (Phys. Rev. B 89, 195205) in the crystal's calculated static permittivity. Bader charges are from critic2, with the smooth valence density summed in the whole density's basins, so they can differ from all-electron ones. The warm-ups start from neutral atoms' density, which in a charged cell draws a harmless warning from VASP's mixer (BRMIX).", "definitions": "A positive shift is to a higher binding energy. It's that between two peaks of one sample, with one Fermi level, in the limit of few defects. A defect that moves the Fermi level also moves all the peaks together, which isn't counted. A charged defect's own potential is counted, with no screening by free carriers or by a nearby defect of the other sign. The initial-state part is from the Kohn–Sham core level in the ground state, and the screening part is the rest, which is negative where the electrons screen the hole better than at the reference. The final state is the one that an SCF with a closed shell reached, and there are no satellites, widths or intensities. Few atoms lie beside a dilute defect, so a shift doesn't show that its peak could be seen. A small v is a vacancy.", "lab_check": "This method missed its lab check, whose mark was a mean miss of 25%. On 36 shifts of a host's atom with one or two known bonds changed, r²SCAN's mean miss was 0.63 eV, or 56% of the measured shifts' mean size (59% in HSE06 and 52% in PBEsol). Of the 34 that were measured at 0.3 eV or more, it gave 33 the right sign and 1 almost no shift, but it gave the smaller shift of Si–H in silicon the wrong sign. All are lines of O, C, Si, Ge or As, so no metal's line was checked, and none was measured at a lone defect in a bulk crystal. They are of the same bond at a surface, at an interface or in a film, where its strain, screening and charge differ. Our shift was too large in 13 of the 14 where our defect was charged (mostly O–H), and too small in 15 of the 22 where it was neutral. On 6 shifts between two forms of a guest, mostly in heavily doped or implanted samples, r²SCAN's mean miss was 2.55 eV (89%), with every sign right. Most of that miss is from two shifts in SiO₂ between forms of opposite charge, which it made about 2.5 times too large.", "known_error": "In our tests in r²SCAN, a cell about twice as large moved 35 shifts at 16 charged defects by a mean 0.02 eV (1.5% of their mean size) and at most 0.08, and 12 shifts at 6 neutral ones by a mean 0.04 eV (6%) and at most 0.15, at a deep defect in silicon. A cutoff of 600 eV with harder PAW files for the light elements moved 20 shifts by a mean 0.01 eV (0.7%). Like atoms' core levels in the perfect cells differ by up to 0.04 eV, and mostly by under 0.01, so a shift of under 0.1 eV means little. Searching 47 defects again, with three times the random moves, found a state that was over 0.1 eV lower at 5 of their 154 stable charges (3%), all in oxides.", "notes": ["A list of an atom's neighbours stops at twelve or fourteen, and may skip mere contacts, so more atoms can lie within its range of lengths.", "Mo's own line isn't given, as this defect is the reference for Mo's other forms in this crystal.", "In our tests on a few gas molecules, the frozen core of this PAW file for Si made Si 2p shifts about 10% larger than all-electron ΔSCF's in PySCF with bonds to F or Cl, and about 20% with bonds to O."], "lines": [{"line": "C 1s", "atom": "C8", "which": "the C whose bonds the defect changes most, or one of several such, which is on or near a site of its own, 2.3 Å from the nearest part of the defect", "neighbours_in_r²SCAN": "4 Si at 1.87 to 2.02 Å and 1 Mo at 2.31 Å", "Bader_charge_in_r²SCAN_e": -2.55, "against": "the line of C on the same kind of site in the perfect crystal", "shift_eV": {"r²SCAN": 0.35, "HSE06": 0.37, "PBEsol": 0.39}, "shift_from_the_mean_line_of_all_its_sites_eV": {"r²SCAN": 0.37, "HSE06": 0.4, "PBEsol": 0.41}, "agreement_between_methods": "The three methods agree on the sign. They span 0.04 eV, or 11% of their mean size.", "parts_in_r²SCAN_eV": {"initial_state": 0.57, "screening": -0.22}, "alignment_and_images_included_in_r²SCAN_eV": 0.15, "reference_sites_in_r²SCAN": [{"share": 0.5, "neighbours": "4 Si at 1.88 to 1.90 Å", "Bader_charge_e": -2.73, "shift_from_the_mean_eV": -0.03}, {"is_this_atom's": true, "share": 0.5, "neighbours": "4 Si at 1.89 Å", "Bader_charge_e": -2.73, "shift_from_the_mean_eV": 0.03}]}, {"line": "Si 2p", "atom": "Si3", "which": "the Si whose bonds the defect changes most, or one of several such, which is on or near a site of its own, 2.2 Å from the nearest part of the defect", "neighbours_in_r²SCAN": "4 C at 1.78 to 2.02 Å and 1 Mo at 2.20 Å", "Bader_charge_in_r²SCAN_e": 2.6, "against": "the line of Si on the same kind of site in the perfect crystal", "shift_eV": {"r²SCAN": 0.04, "HSE06": 0.08, "PBEsol": 0.05}, "shift_from_the_mean_line_of_all_its_sites_eV": {"r²SCAN": 0.06, "HSE06": 0.1, "PBEsol": 0.07}, "agreement_between_methods": "The three methods agree that it's within 0.1 eV of zero. They span 0.04 eV.", "parts_in_r²SCAN_eV": {"initial_state": 0.27, "screening": -0.23}, "alignment_and_images_included_in_r²SCAN_eV": 0.15, "reference_sites_in_r²SCAN": [{"share": 0.5, "neighbours": "4 C at 1.88 to 1.89 Å", "Bader_charge_e": 2.74, "shift_from_the_mean_eV": -0.02}, {"is_this_atom's": true, "share": 0.5, "neighbours": "4 C at 1.89 to 1.90 Å", "Bader_charge_e": 2.73, "shift_from_the_mean_eV": 0.02}]}, {"line": "Si 2p", "atom": "Si17", "which": "of the Si at and around the defect, the one with the largest negative initial-state shift, which is on or near a site of its own, 4.0 Å from the nearest part of the defect", "neighbours_in_r²SCAN": "4 C at 1.79 to 1.88 Å", "Bader_charge_in_r²SCAN_e": 2.78, "against": "the line of Si on the same kind of site in the perfect crystal", "shift_eV": {"r²SCAN": -0.21, "HSE06": -0.2, "PBEsol": -0.21}, "shift_from_the_mean_line_of_all_its_sites_eV": {"r²SCAN": -0.23, "HSE06": -0.22, "PBEsol": -0.23}, "agreement_between_methods": "The three methods agree on the sign. They span 0.01 eV, or 5% of their mean size.", "parts_in_r²SCAN_eV": {"initial_state": -0.19, "screening": -0.02}, "alignment_and_images_included_in_r²SCAN_eV": 0.15, "reference_sites_in_r²SCAN": [{"is_this_atom's": true, "share": 0.5, "neighbours": "4 C at 1.88 to 1.89 Å", "Bader_charge_e": 2.74, "shift_from_the_mean_eV": -0.02}, {"share": 0.5, "neighbours": "4 C at 1.89 to 1.90 Å", "Bader_charge_e": 2.73, "shift_from_the_mean_eV": 0.02}]}], "structure_in_r²SCAN": {"shape": "One Mo lies between the sites, with 6 Si at 2.20 to 2.48 Å and 6 C at 2.21 to 2.32 Å.", "largest_force_eV_per_Å": 0.02, "triplet_above_the_closed_shell_at_this_structure_and_k_point_eV": 1.39, "nearest_and_most_shifted_atoms": {"columns": "atom, x, y and z (Å from the defect's middle), Bader charge (e), and initial-state shift (eV; C 1s and Si 2p) from its own site in the perfect crystal, or for one of the defect's own atoms from its reference", "rows": ["Mo1 0.000 0.000 0.000 +0.03 –", "Si2 -1.755 -1.016 -0.865 +2.61 +0.26", "Si3 1.759 -1.006 -0.870 +2.60 +0.27", "Si4 0.008 2.027 -0.869 +2.61 +0.26", "C5 0.010 1.931 1.080 -2.69 +0.21", "C6 1.676 -0.958 1.083 -2.68 +0.23", "C7 -1.672 -0.969 1.084 -2.69 +0.22", "C8 -1.567 0.906 -1.441 -2.55 +0.57", "C9 0.000 -1.810 -1.443 -2.56 +0.57", "C10 1.571 0.908 -1.445 -2.57 +0.57", "Si11 -1.559 0.902 1.693 +2.63 +0.18", "Si12 0.003 -1.803 1.694 +2.64 +0.18", "Si13 1.567 0.906 1.697 +2.65 +0.18", "Si14 -3.094 1.785 -0.817 +2.73 -0.08", "Si15 0.000 -3.572 -0.819 +2.73 -0.08", "Si16 3.097 1.790 -0.820 +2.73 -0.05", "Si17 0.004 3.607 1.698 +2.78 -0.19"]}, "primitive_cell_Å": ["3.0779 0.0000 0.0000", "-1.5390 2.6655 0.0000", "0.0000 0.0000 10.0772"], "supercell_matrix": [[0, 4, 0], [2, -1, -1], [-5, -2, 0]], "nearest_image_Å": 12.3}, "run_times": ["r²SCAN relaxation in VASP, with core levels and a triplet's single point (161 atoms): 585 s on 16 vCPUs (AMD EPYC).", "r²SCAN relaxation of the perfect cell in VASP, with core levels and Bader charges (160 atoms): 369 s on 16 vCPUs (AMD EPYC).", "r²SCAN single point in VASP, and its Bader charges in critic2, 2 runs (160 to 161 atoms): 228 to 291 s each on 16 vCPUs (AMD EPYC).", "r²SCAN single points without a core hole and with each, in VASP, from a semilocal warm-up, 3 runs (160 to 161 atoms): 379 to 1,187 s each on 16 vCPUs (AMD EPYC).", "HSE06 single point without a core hole, in VASP, from a semilocal warm-up, 2 runs (160 to 161 atoms): 651 to 659 s each on 16 vCPUs (AMD EPYC, Intel Xeon).", "HSE06 single point with a core hole, in VASP, from a semilocal warm-up, 7 runs (160 to 161 atoms): 397 to 755 s each on 16 vCPUs (AMD EPYC).", "PBEsol single points without a core hole and with each, in VASP, from a semilocal warm-up, 3 runs (160 to 161 atoms): 191 to 249 s each on 16 vCPUs (AMD EPYC).", "PBEsol single point without a core hole, in VASP, from a semilocal warm-up (160 atoms): 72 s on 16 vCPUs (AMD EPYC)."]}